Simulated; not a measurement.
{"formula": "Ba2ScCl7", "space_group": "P2_1", "property": "refractive index and optical absorption", "method": {"name": "r²SCAN+rVV10 by independent particles, moved to HSE06's gap, without excitons, local fields, phonons or spin–orbit coupling", "program": "dft", "known_error": "In our tests on 54 crystals with direct gaps over 1.2 eV, it missed the refractive index measured below the gap by 3% on average, while Abbe numbers were about a quarter too high, and absorption near the edge was often only half the measured."}, "notes": ["The onsets rest on HSE06's gap, which is too narrow in such halides, and leave out excitons, which lower a real edge and so take back part of that error. In our tests on five, that gap lay from 1.5 eV under the measured edge of absorption to 0.3 above it.", "The remaining notes are on the crystal's structure and ground state.", "The gap of a halide in r²SCAN+rVV10 is typically 25 to 35% too narrow, by our tests."], "values": {"refractive_index_at_long_wavelengths": 1.79, "electronic_permittivity": 3.22, "refractive_index_at_589_nm": 1.82, "refractive_index_at_589_nm_by_polarisation": {"at 33° from a": 1.81, "at 38° from c": 1.83, "along b": 1.83}, "birefringence_at_long_wavelengths": 0.023, "birefringence_at_589_nm": 0.025, "abbe_number": 38, "onset_of_direct_absorption_at_1_per_μm_eV": 5.27, "onset_above_band_gap_eV": 0.2, "onset_of_direct_absorption_at_10_per_μm_eV": 5.66, "direct_absorption_at_589_nm_per_μm": 0, "efficiency_of_an_ideal_solar_cell_0.5_μm_thick_by_direct_absorption_percent": 0.0}, "structure": {"cell": {"a": 6.849, "b": 13.428, "c": 12.022, "beta": 95.34}, "sites": [["Ba", "2a", 0.1986, 0, 0.2704], ["Ba", "2a", 0.2273, 0.7687, 0.885], ["Ba", "2a", 0.251, 0.4158, 0.3794], ["Ba", "2a", 0.2658, 0.1763, 0.7529], ["Sc", "2a", 0.2854, 0.7092, 0.458], ["Sc", "2a", 0.3113, 0.4745, 0.9522], ["Cl", "2a", 0.0096, 0.8308, 0.4131], ["Cl", "2a", 0.0229, 0.5771, 0.9779], ["Cl", "2a", 0.0393, 0.5862, 0.4984], ["Cl", "2a", 0.0689, 0.3368, 0.8973], ["Cl", "2a", 0.1241, 0.9661, 0.7685], ["Cl", "2a", 0.1325, 0.2184, 0.2725], ["Cl", "2a", 0.2533, 0.6484, 0.2607], ["Cl", "2a", 0.2923, 0.5404, 0.7586], ["Cl", "2a", 0.3684, 0.7774, 0.6421], ["Cl", "2a", 0.3811, 0.4037, 0.1377], ["Cl", "2a", 0.4258, 0.8623, 0.1084], ["Cl", "2a", 0.4452, 0.0822, 0.5173], ["Cl", "2a", 0.4625, 0.1172, 0.9978], ["Cl", "2a", 0.4861, 0.3386, 0.6079]], "relaxed_in": "r²SCAN+rVV10", "starting_structure": "a calculated one from the Materials Project"}, "ground_state": {"method": "r²SCAN+rVV10", "program": "dft", "energy_above_hull_meV_per_atom": 8, "magnetic_order": "none"}, "notes_on_the_results": {"notes": ["Every transition is moved up by 1.12 eV, which makes the least direct gap 5.06 eV, as in HSE06. That is also its band gap.", "The transition across r²SCAN+rVV10's least direct gap, at Γ, is forbidden or nearly so: its Kane energy 2|p|²/m is under 0.01 eV. The first transition at that point whose mean Kane energy is 1 eV or more lies 0.75 eV higher.", "The polarisations' onsets lie close together: their spread, from where one reaches 1 per μm to where all do, is 0.07 eV.", "Up to 12 eV, the mean ε₂, smoothed by 0.1 eV, has peaks of 1.9 at 6.0 eV and 4.8 at 9.1 eV."]}, "run_times": {"this_property": ["HSE06 single point with band energies (40 atoms, 6 k-points, bands at 6 k-points): 48 s on 32 vCPUs (AMD EPYC).", "r²SCAN+rVV10 single point with independent-particle optics (40 atoms, 20 k-points, 415 bands, k·p interpolation between the k-points): 1.8 min on 16 vCPUs (AMD EPYC).", "r²SCAN+rVV10 single point with independent-particle optics (40 atoms, 20 k-points, 1 k-point for the optics, 156 empty bands): 63 s on 16 vCPUs (AMD EPYC).", "Together these used 72 vCPU-minutes."]}}